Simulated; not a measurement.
{"formula": "NiPt2", "space_group": "Pnma", "property": "band gap", "method": {"name": "HSE06, without phonons or spin–orbit coupling", "program": "dft", "known_error": "In our tests HSE06 closed several narrow gaps, of up to 0.3 eV, and an optical one of 0.75 eV. A zero can also be false where the real crystal has a lower symmetry."}, "notes": ["The remaining notes are on the crystal's structure and ground state.", "r²SCAN can give a metal moments that are too large, or that the real one lacks, and can choose the wrong order."], "caution": "The crystal's structure or ground state is in some doubt; see the notes after the results.", "values": {"band_gap_eV": 0.0}, "structure": {"cell": {"a": 7.712, "b": 2.738, "c": 8.046}, "sites": [["Ni", "4c", 0.1322, 0.25, 0.0872], ["Pt", "4c", 0.1109, 0.25, 0.7677], ["Pt", "4c", 0.1318, 0.25, 0.4204]], "relaxed_in": "r²SCAN", "starting_structure": "a calculated one from the Alexandria database"}, "ground_state": {"method": "r²SCAN", "program": "dft", "energy_above_hull_meV_per_atom": 24, "band_gap_eV": 0.0, "band_gap_with_spin_orbit_eV": 0.0, "magnetic_order": "ferromagnetic"}, "notes_on_the_results": {"notes": ["Neither spin has a gap at the Fermi level in HSE06.", "The remaining notes are on the crystal's structure and ground state.", "The crystal lies 24 meV per atom above another structure of this formula, one from Alexandria in space group I4/mmm."]}, "run_times": {"this_property": ["HSE06 single point with band energies (12 atoms, 108 k-points, bands at 14 k-points, spin-polarised): 92 s on 16 vCPUs (Intel Xeon).", "HSE06 single point (12 atoms, 108 k-points, spin-polarised): 84 s on 16 vCPUs (Intel Xeon).", "Together these used 47 vCPU-minutes."]}}